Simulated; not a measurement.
{"material": "VAu₂ on AlGaN₂(10-10)", "family": "contacts to nitride semiconductors", "design": {"semiconductor": "AlGaN2", "face": "(10-10)", "contact": "VAu2"}, "name": "VAu₂ on AlGaN₂(10-10)", "semiconductor": "AlGaN2", "semiconductor_face": "(10-10)", "contact": "VAu2", "contact_structure": "relaxed from COD 1510476", "contact_space_group": "Cmcm", "spin": "none, so any magnetic order is left out", "terminating_element": null, "segregated_element": null, "method": "Periodic cells of alternating semiconductor and contact, each with two interfaces and its own orientation of the contact, which takes the strain. The learned potential PET-MAD chose each cell's endings and arrangement. Our DFT code then relaxed all but the semiconductor's middle in r²SCAN (PAW, 480 eV). A barrier joins r²SCAN's Fermi level to the bulk's HSE06 band edges through the electrostatic potential in that middle, with spin–orbit coupling in the valence edge. It is the named face's, and the interface energy is the mean of that face's and the opposite one's. The interface energy is against the bulk semiconductor and the strained contact, whose strain energy is the learned potential's, at the chemical potentials given, which are in the middle of any range that is left free, and against the pure element for any added atoms. That with no reservoir has each cell at the potentials that favour it least, of those that the two crystals allow with the difference between the two mixed elements held as given. A relaxation has settled once its forces are under 0.12 eV/Å and the next step promises under 0.03 eV, or once they are under 0.35 eV/Å and two steps have gained under 0.03 eV.", "check_against_measurements": {"summary": "This method failed its comparison with measurements on such contacts. Against published electron barriers of 13 contacts on GaN and AlN, it was 1.16 eV off (root mean square), though studies of n-type and p-type layers differ by more than that among themselves. Within one study, the difference between two contacts was 1.00 eV off, which is worse than the 0.42 eV of predicting none. AlGaN₂, BN, most compounds and interface energies are unchecked. That comparison came before the search was made to favour stoichiometric faces, and a rerun of most of its cases was still worse than predicting none. The calculated gaps of GaN and AlN are 3.15 and 5.61 eV, against a measured 3.43 (Liu et al., MRS Proceedings) and 6.02 (Physical Review B 82, 075208, 2010). So these values are this method's, and aren't known to be a real contact's.", "properties": {}}, "notes": ["this face is nonpolar, but the ordered crystal's two sides differ, so the barrier is one side's, and is rough, as the potential's slope in the semiconductor's middle is followed in a straight line to the face", "every interface is clean and at 0 K; the search lets the outer 3 to 4 Å of each crystal mix, which for a reactive metal can take up most or all of the contact, as that may be only 11 Å thick", "the search is short and can miss the lowest arrangement, and the barriers have no image lowering or band bending", "the k-mesh is shifted to leave out the zone's centre, so states at a band's very edge aren't sampled; a negative barrier means that the Fermi level lies in the band, and its size is rough", "VASP supplied the band edges' small steps from the k-mesh to the true extrema, and the spin–orbit shift", "the two mixed elements' chemical potentials differ as the energies of formation of AlN and GaN do, or as nearly as the contact allows", "in choosing the cells, any more or less N than a stoichiometric face has was priced at whichever end of the semiconductor's range of chemical potentials favours it least", "AlGaN₂ is an ordered crystal, which stands for the alloy with equal parts"], "electron_barrier_eV": 1.63, "hole_barrier_eV": 2.55, "hse06_band_gap_eV": 4.18, "interface_energy_J_per_m2": 1.03, "interface_energy_with_no_reservoir_J_per_m2": 1.03, "values_are": "means over the cells", "cells_without_a_result": 2, "barrier_standard_error_eV": 0.19, "barrier_standard_error_is": "from the 0.27 eV by which such a contact's cells usually scatter", "chemical_potentials_against_the_elements_eV": {"Al": -2.6, "Ga": -0.65, "N": -0.65, "V": 0.02, "Au": 0.02}, "cells": [{"contact_face": "(112)", "contact_strains_percent": [4.9, -2.1], "area_angstrom2": 48.1, "formula": "Al27Au25Ga30N57V13", "electron_barrier_eV": 1.62, "hole_barrier_eV": 2.56, "interface_energy_J_per_m2": 1.05, "rough_electron_barrier_at_the_opposite_face_eV": 1.48, "k_mesh": [6, 4, 1], "largest_force_eV_per_angstrom": 0.07, "relaxation_settled": true, "thickest_mixed_layer_angstrom": 0.0, "contact_atoms": 38, "contact_atoms_over_3.6_angstrom_from_the_semiconductors": 26, "structure_from_the_learned_potential": {"lattice_angstrom": [[0.0, 5.098, 0.0], [-9.436, 0.0, 0.0], [-3.015, -1.384, 40.061]], "species": ["V", "Au", "V", "Au", "Au", "Au", "Au", "Au", "Au", "V", "V", "Ga", "Ga", "Ga", "N", "N", "N", "N", "N", "N", "Al", "Al", "Al", "Ga", "Ga", "N", "N", "N", "Ga", "N", "N", "Al", "Al", "N", "Al", "N", "N", "N", "Ga", "Ga", "Ga", "Al", "N", "Al", "N", "Al", "N", "Ga", "N", "Ga", "N", "Ga", "N", "Al", "N", "Al", "N", "Al", "N", "Ga", "N", "Ga", "N", "Ga", "N", "Al", "N", "Al", "N", "Al", "N", "Ga", "N", "Ga", "N", "Ga", "N", "Al", "N", "Al", "N", "Al", "N", "Ga", "N", "Ga", "N", "Ga", "N", "Al", "N", "Al", "N", "Al", "N", "Ga", "N", "Ga", "N", "Ga", "N", "Al", "Al", "Al", "N", "N", "N", "N", "Ga", "N", "Ga", "N", "Ga", "Al", "N", "Al", "Al", "N", "N", "N", "N", "N", "Ga", "Ga", "Ga", "V", "V", "V", "Au", "Au", "Au", "Au", "Au", "Au", "Au", "V", "Au", "V", "Au", "Au", "V", "Au", "Au", "V", "Au", "Au", "V", "Au", "Au", "V", "Au", "Au"], "cartesian_positions_angstrom": [[-2.675, 0.896, -18.209], [-7.21, 0.157, -17.463], [-8.536, 2.794, -17.495], [-3.328, 3.477, -17.138], [-4.619, 0.874, -16.443], [-0.509, 0.4, -16.561], [-1.275, 3.066, -15.199], [-7.804, 3.839, -15.111], [-4.93, 3.216, -14.936], [-1.493, 0.53, -14.144], [-4.779, 0.523, -13.979], [-3.059, 2.725, -13.327], [-9.181, 2.574, -13.243], [-6.561, 2.583, -13.176], [-3.119, 0.614, -13.14], [-0.196, 0.633, -13.045], [-6.185, 0.662, -12.998], [-3.135, 3.216, -11.448], [-9.43, 3.206, -11.407], [-6.309, 3.217, -11.36], [-3.137, 5.108, -11.305], [-0.006, 5.085, -11.289], [-6.294, 5.094, -11.261], [-4.714, 2.539, -10.484], [-1.569, 2.537, -10.482], [-4.7, 0.577, -10.413], [-7.877, 0.579, -10.417], [-1.579, 0.576, -10.416], [-7.874, 2.542, -10.424], [-4.712, 3.205, -8.665], [-1.575, 3.205, -8.666], [-4.709, 5.1, -8.595], [-1.576, 5.099, -8.596], [-7.869, 3.209, -8.628], [-7.868, 5.101, -8.589], [-6.288, 0.58, -7.716], [-0.005, 0.58, -7.71], [-3.143, 0.579, -7.707], [-3.144, 2.543, -7.725], [-6.284, 2.545, -7.721], [-0.009, 2.544, -7.715], [-6.29, 0.008, -5.891], [-6.289, 3.211, -5.915], [-3.144, 0.007, -5.888], [-3.145, 3.21, -5.917], [-9.437, 0.008, -5.888], [-9.439, 3.212, -5.911], [-7.864, 2.55, -4.994], [-7.864, 0.584, -4.994], [-4.718, 2.55, -4.994], [-4.718, 0.584, -4.994], [-1.573, 2.55, -4.994], [-1.573, 0.584, -4.994], [-4.718, 0.012, -3.178], [-4.718, 3.217, -3.178], [-1.573, 0.012, -3.178], [-1.573, 3.217, -3.178], [-7.864, 0.012, -3.178], [-7.864, 3.217, -3.178], [-6.291, 2.55, -2.27], [-6.291, 0.584, -2.27], [-3.145, 2.55, -2.27], [-3.145, 0.584, -2.27], [-9.436, 2.55, -2.27], [-9.436, 0.584, -2.27], [-3.145, 0.012, -0.454], [-3.145, 3.217, -0.454], [-9.436, 0.012, -0.454], [-9.436, 3.217, -0.454], [-6.291, 0.012, -0.454], [-6.291, 3.217, -0.454], [-4.718, 2.55, 0.454], [-4.718, 0.584, 0.454], [-1.573, 2.55, 0.454], [-1.573, 0.584, 0.454], [-7.864, 2.55, 0.454], [-7.864, 0.584, 0.454], [-1.573, 0.012, 2.27], [-1.573, 3.217, 2.27], [-7.864, 0.012, 2.27], [-7.864, 3.217, 2.27], [-4.718, 0.012, 2.27], [-4.718, 3.217, 2.27], [-3.145, 2.55, 3.178], [-3.145, 0.584, 3.178], [-9.436, 2.55, 3.178], [-9.436, 0.584, 3.178], [-6.291, 2.55, 3.178], [-6.291, 0.584, 3.178], [-9.436, 0.012, 4.994], [-9.436, 3.217, 4.994], [-6.291, 0.012, 4.994], [-6.291, 3.217, 4.994], [-3.145, 0.012, 4.994], [-3.145, 3.217, 4.994], [-1.578, 2.55, 5.882], [-1.576, 0.588, 5.9], [-7.858, 2.551, 5.886], [-7.858, 0.587, 5.909], [-4.719, 2.558, 5.904], [-4.72, 0.589, 5.922], [-1.577, 5.102, 7.689], [-7.848, 5.104, 7.704], [-4.723, 5.111, 7.722], [-1.592, 3.213, 7.711], [-7.844, 3.213, 7.718], [-4.724, 3.216, 7.754], [0.001, 0.578, 8.582], [-0.002, 2.533, 8.554], [-3.145, 0.586, 8.635], [-3.146, 2.551, 8.634], [-6.285, 0.585, 8.676], [-6.296, 2.554, 8.651], [-9.434, 5.086, 10.357], [-0.008, 3.206, 10.343], [-3.129, 5.112, 10.416], [-6.286, 5.132, 10.485], [-3.143, 3.23, 10.493], [-6.311, 3.236, 10.513], [-1.557, 0.585, 11.269], [-7.893, 0.6, 11.299], [-4.669, 0.643, 11.386], [-7.922, 2.612, 11.401], [-1.541, 2.595, 11.377], [-4.723, 2.689, 11.47], [-8.423, 0.386, 13.114], [-1.234, 0.387, 13.12], [-4.311, 0.693, 13.221], [-9.447, 2.994, 13.41], [-5.149, 3.439, 13.826], [-2.556, 2.433, 14.179], [-6.387, 1.133, 14.559], [-2.691, 4.917, 15.36], [-7.67, 3.8, 15.244], [-9.158, 1.188, 15.698], [-4.151, 1.996, 16.48], [-5.295, 4.553, 16.578], [-0.381, 3.902, 16.917], [-6.739, 2.038, 17.248], [-1.741, 1.208, 17.652], [-8.108, 4.728, 17.791], [-2.906, 3.717, 18.138], [-8.953, 2.296, 18.92], [-4.324, 1.265, 18.411], [-0.47, 4.756, 19.798], [-5.64, 3.784, 19.219], [-1.729, 2.177, 20.581], [-6.726, 1.134, 20.034], [-3.123, 4.807, 20.708], [-7.581, 3.752, 21.081], [-4.288, 2.23, 21.16], [-8.941, 1.344, 21.918]]}, "structure_relaxed_in_r2scan": {"lattice_angstrom": [[0.0, 5.098, 0.0], [-9.436, 0.0, 0.0], [-2.992, -1.448, 39.954]], "species": ["V", "Au", "V", "Au", "Au", "Au", "Au", "Au", "Au", "V", "V", "Ga", "Ga", "Ga", "N", "N", "N", "N", "N", "N", "Al", "Al", "Al", "Ga", "Ga", "N", "N", "N", "Ga", "N", "N", "Al", "Al", "N", "Al", "N", "N", "N", "Ga", "Ga", "Ga", "Al", "N", "Al", "N", "Al", "N", "Ga", "N", "Ga", "N", "Ga", "N", "Al", "N", "Al", "N", "Al", "N", "Ga", "N", "Ga", "N", "Ga", "N", "Al", "N", "Al", "N", "Al", "N", "Ga", "N", "Ga", "N", "Ga", "N", "Al", "N", "Al", "N", "Al", "N", "Ga", "N", "Ga", "N", "Ga", "N", "Al", "N", "Al", "N", "Al", "N", "Ga", "N", "Ga", "N", "Ga", "N", "Al", "Al", "Al", "N", "N", "N", "N", "Ga", "N", "Ga", "N", "Ga", "Al", "N", "Al", "Al", "N", "N", "N", "N", "N", "Ga", "Ga", "Ga", "V", "V", "V", "Au", "Au", "Au", "Au", "Au", "Au", "Au", "V", "Au", "V", "Au", "Au", "V", "Au", "Au", "V", "Au", "Au", "V", "Au", "Au", "V", "Au", "Au"], "cartesian_positions_angstrom": [[-2.625, 0.918, -18.105], [-7.155, 0.156, -17.467], [-8.492, 2.806, -17.484], [-3.332, 3.5, -17.096], [-4.626, 0.942, -16.425], [-0.414, 0.346, -16.526], [-1.28, 3.003, -15.23], [-7.808, 3.886, -15.089], [-4.951, 3.251, -14.919], [-1.481, 0.489, -14.128], [-4.795, 0.524, -13.964], [-3.056, 2.727, -13.366], [-9.191, 2.592, -13.261], [-6.591, 2.622, -13.188], [-3.123, 0.639, -13.136], [-0.2, 0.642, -13.022], [-6.184, 0.724, -12.964], [-3.133, 3.223, -11.459], [-9.433, 3.213, -11.39], [-6.311, 3.238, -11.345], [-3.138, 5.115, -11.328], [-0.015, 5.092, -11.286], [-6.29, 5.113, -11.261], [-4.71, 2.55, -10.51], [-1.576, 2.544, -10.498], [-4.694, 0.591, -10.402], [-7.88, 0.594, -10.402], [-1.587, 0.586, -10.403], [-7.875, 2.554, -10.434], [-4.71, 3.209, -8.663], [-1.578, 3.208, -8.658], [-4.707, 5.106, -8.608], [-1.581, 5.105, -8.606], [-7.87, 3.214, -8.617], [-7.87, 5.108, -8.598], [-6.288, 0.584, -7.71], [-0.007, 0.584, -7.703], [-3.145, 0.584, -7.697], [-3.146, 2.546, -7.734], [-6.281, 2.549, -7.733], [-0.012, 2.547, -7.724], [-6.29, 0.009, -5.899], [-6.288, 3.21, -5.908], [-3.145, 0.007, -5.894], [-3.145, 3.21, -5.909], [-9.438, 0.008, -5.896], [-9.439, 3.211, -5.904], [-7.864, 2.55, -4.994], [-7.864, 0.584, -4.994], [-4.718, 2.55, -4.994], [-4.718, 0.584, -4.994], [-1.573, 2.55, -4.994], [-1.573, 0.584, -4.994], [-4.718, 0.012, -3.178], [-4.718, 3.217, -3.178], [-1.573, 0.012, -3.178], [-1.573, 3.217, -3.178], [-7.864, 0.012, -3.178], [-7.864, 3.217, -3.178], [-6.291, 2.55, -2.27], [-6.291, 0.584, -2.27], [-3.145, 2.55, -2.27], [-3.145, 0.584, -2.27], [-9.436, 2.55, -2.27], [-9.436, 0.584, -2.27], [-3.145, 0.012, -0.454], [-3.145, 3.217, -0.454], [-9.436, 0.012, -0.454], [-9.436, 3.217, -0.454], [-6.291, 0.012, -0.454], [-6.291, 3.217, -0.454], [-4.718, 2.55, 0.454], [-4.718, 0.584, 0.454], [-1.573, 2.55, 0.454], [-1.573, 0.584, 0.454], [-7.864, 2.55, 0.454], [-7.864, 0.584, 0.454], [-1.573, 0.012, 2.27], [-1.573, 3.217, 2.27], [-7.864, 0.012, 2.27], [-7.864, 3.217, 2.27], [-4.718, 0.012, 2.27], [-4.718, 3.217, 2.27], [-3.145, 2.55, 3.178], [-3.145, 0.584, 3.178], [-9.436, 2.55, 3.178], [-9.436, 0.584, 3.178], [-6.291, 2.55, 3.178], [-6.291, 0.584, 3.178], [-9.436, 0.012, 4.994], [-9.436, 3.217, 4.994], [-6.291, 0.012, 4.994], [-6.291, 3.217, 4.994], [-3.145, 0.012, 4.994], [-3.145, 3.217, 4.994], [-1.58, 2.549, 5.893], [-1.578, 0.59, 5.885], [-7.857, 2.551, 5.9], [-7.856, 0.59, 5.895], [-4.72, 2.557, 5.92], [-4.72, 0.589, 5.912], [-1.586, 5.11, 7.695], [-7.848, 5.113, 7.713], [-4.728, 5.119, 7.737], [-1.604, 3.218, 7.698], [-7.845, 3.219, 7.708], [-4.731, 3.221, 7.748], [-0.004, 0.593, 8.549], [-0.009, 2.544, 8.561], [-3.149, 0.597, 8.627], [-3.153, 2.56, 8.654], [-6.288, 0.597, 8.67], [-6.302, 2.563, 8.678], [-9.438, 5.113, 10.35], [-0.03, 3.235, 10.321], [-3.123, 5.129, 10.438], [-6.303, 5.149, 10.516], [-3.158, 3.244, 10.482], [-6.326, 3.249, 10.514], [-1.545, 0.607, 11.25], [-7.915, 0.63, 11.279], [-4.671, 0.657, 11.382], [-7.955, 2.626, 11.404], [-1.553, 2.606, 11.388], [-4.736, 2.708, 11.49], [-8.459, 0.409, 13.136], [-1.155, 0.419, 13.134], [-4.357, 0.645, 13.23], [-9.46, 3.015, 13.413], [-5.18, 3.402, 13.853], [-2.597, 2.485, 14.033], [-6.405, 1.084, 14.605], [-2.606, 4.959, 15.323], [-7.651, 3.773, 15.238], [-9.113, 1.216, 15.731], [-4.085, 1.924, 16.489], [-5.222, 4.505, 16.54], [-0.304, 3.89, 16.959], [-6.683, 2.038, 17.243], [-1.691, 1.177, 17.655], [-8.049, 4.727, 17.766], [-2.88, 3.689, 18.102], [-8.885, 2.264, 18.911], [-4.29, 1.252, 18.366], [-0.442, 4.725, 19.732], [-5.604, 3.752, 19.207], [-1.701, 2.179, 20.465], [-6.67, 1.087, 20.029], [-3.102, 4.808, 20.644], [-7.558, 3.71, 21.039], [-4.23, 2.22, 21.14], [-8.92, 1.296, 21.813]]}}, {"contact_face": "(100)", "contact_strains_percent": [4.4, 1.6], "area_angstrom2": 48.1, "formula": "Al27Au23Ga30N57V14", "electron_barrier_eV": 1.65, "hole_barrier_eV": 2.54, "interface_energy_J_per_m2": 1.01, "rough_electron_barrier_at_the_opposite_face_eV": 1.07, "k_mesh": [6, 4, 1], "largest_force_eV_per_angstrom": 0.058, "relaxation_settled": true, "thickest_mixed_layer_angstrom": 0.0, "contact_atoms": 37, "contact_atoms_over_3.6_angstrom_from_the_semiconductors": 23, "structure_from_the_learned_potential": {"lattice_angstrom": [[0.0, 5.098, 0.0], [-9.436, 0.0, 0.0], [-0.027, 2.445, 39.101]], "species": ["Au", "Au", "Au", "Au", "Au", "Au", "Au", "V", "V", "V", "Ga", "Ga", "Ga", "N", "N", "N", "N", "N", "N", "Al", "Al", "Al", "N", "N", "Ga", "N", "Ga", "Ga", "N", "N", "N", "Al", "Al", "Al", "N", "N", "N", "Ga", "Ga", "Ga", "Al", "N", "Al", "N", "Al", "N", "Ga", "N", "Ga", "N", "Ga", "N", "Al", "N", "Al", "N", "Al", "N", "Ga", "N", "Ga", "N", "Ga", "N", "Al", "N", "Al", "N", "Al", "N", "Ga", "N", "Ga", "N", "Ga", "N", "Al", "N", "Al", "N", "Al", "N", "Ga", "N", "Ga", "N", "Ga", "N", "Al", "N", "Al", "N", "Al", "N", "Ga", "N", "Ga", "N", "Ga", "N", "Al", "Al", "Al", "N", "N", "N", "N", "Ga", "N", "N", "Ga", "Ga", "Al", "N", "Al", "Al", "N", "N", "N", "N", "N", "Ga", "Ga", "Ga", "V", "V", "V", "Au", "Au", "Au", "Au", "Au", "Au", "Au", "Au", "V", "V", "V", "V", "Au", "Au", "Au", "Au", "Au", "Au", "Au", "Au", "V", "V", "V", "V"], "cartesian_positions_angstrom": [[-4.724, 4.896, -16.731], [-2.425, 1.264, -16.64], [-7.019, 1.27, -16.647], [-9.435, 5.038, -16.531], [-4.72, 2.75, -15.175], [-7.872, 3.267, -15.092], [-1.575, 3.272, -15.096], [-7.866, 0.603, -14.141], [-1.571, 0.604, -14.141], [-4.718, 0.342, -14.144], [-9.44, 2.713, -13.204], [-3.145, 2.653, -13.22], [-6.292, 2.657, -13.22], [-9.436, 0.634, -13.12], [-3.147, 0.527, -13.137], [-6.289, 0.53, -13.138], [-9.437, 3.22, -11.359], [-3.15, 3.192, -11.376], [-6.288, 3.193, -11.375], [-9.435, 5.105, -11.295], [-3.145, 5.078, -11.297], [-6.289, 5.079, -11.298], [-1.576, 0.573, -10.436], [-7.859, 0.573, -10.436], [-1.575, 2.532, -10.441], [-4.718, 0.564, -10.438], [-7.863, 2.532, -10.442], [-4.719, 2.522, -10.441], [-7.863, 3.205, -8.647], [-1.575, 3.205, -8.646], [-4.719, 3.202, -8.649], [-7.862, 5.096, -8.596], [-1.573, 5.096, -8.596], [-4.718, 5.094, -8.596], [0.0, 0.578, -7.72], [-6.291, 0.577, -7.719], [-3.146, 0.577, -7.719], [-0.0, 2.542, -7.713], [-3.146, 2.541, -7.711], [-6.29, 2.541, -7.711], [-6.29, 0.007, -5.887], [-6.291, 3.211, -5.915], [-3.145, 0.007, -5.887], [-3.146, 3.211, -5.915], [-9.436, 0.008, -5.887], [-9.436, 3.212, -5.916], [-7.864, 2.55, -4.994], [-7.864, 0.584, -4.994], [-4.718, 2.55, -4.994], [-4.718, 0.584, -4.994], [-1.573, 2.55, -4.994], [-1.573, 0.584, -4.994], [-4.718, 0.012, -3.178], [-4.718, 3.217, -3.178], [-1.573, 0.012, -3.178], [-1.573, 3.217, -3.178], [-7.864, 0.012, -3.178], [-7.864, 3.217, -3.178], [-6.291, 2.55, -2.27], [-6.291, 0.584, -2.27], [-3.145, 2.55, -2.27], [-3.145, 0.584, -2.27], [-9.436, 2.55, -2.27], [-9.436, 0.584, -2.27], [-3.145, 0.012, -0.454], [-3.145, 3.217, -0.454], [-9.436, 0.012, -0.454], [-9.436, 3.217, -0.454], [-6.291, 0.012, -0.454], [-6.291, 3.217, -0.454], [-4.718, 2.55, 0.454], [-4.718, 0.584, 0.454], [-1.573, 2.55, 0.454], [-1.573, 0.584, 0.454], [-7.864, 2.55, 0.454], [-7.864, 0.584, 0.454], [-1.573, 0.012, 2.27], [-1.573, 3.217, 2.27], [-7.864, 0.012, 2.27], [-7.864, 3.217, 2.27], [-4.718, 0.012, 2.27], [-4.718, 3.217, 2.27], [-3.145, 2.55, 3.178], [-3.145, 0.584, 3.178], [-9.436, 2.55, 3.178], [-9.436, 0.584, 3.178], [-6.291, 2.55, 3.178], [-6.291, 0.584, 3.178], [-9.436, 0.012, 4.994], [-9.436, 3.217, 4.994], [-6.291, 0.012, 4.994], [-6.291, 3.217, 4.994], [-3.145, 0.012, 4.994], [-3.145, 3.217, 4.994], [-1.577, 2.553, 5.89], [-1.576, 0.59, 5.905], [-7.858, 2.553, 5.888], [-7.861, 0.59, 5.903], [-4.718, 2.555, 5.904], [-4.719, 0.587, 5.917], [-7.856, 5.111, 7.696], [-1.579, 5.109, 7.7], [-4.718, 5.104, 7.717], [-7.842, 3.22, 7.715], [-1.591, 3.217, 7.721], [-4.719, 3.21, 7.748], [0.001, 0.604, 8.59], [-9.43, 2.56, 8.564], [-6.293, 0.58, 8.644], [-3.147, 0.576, 8.646], [-6.289, 2.546, 8.646], [-3.149, 2.542, 8.644], [-9.432, 5.149, 10.379], [-9.424, 3.272, 10.354], [-6.308, 5.102, 10.431], [-3.137, 5.092, 10.435], [-6.281, 3.207, 10.504], [-3.156, 3.197, 10.506], [-1.564, 0.646, 11.278], [-7.876, 0.663, 11.298], [-4.724, 0.534, 11.344], [-1.529, 2.652, 11.348], [-7.896, 2.676, 11.393], [-4.718, 2.576, 11.552], [-4.784, 4.904, 13.065], [-1.122, 0.591, 13.121], [-8.328, 0.606, 13.141], [-0.096, 3.038, 13.444], [-6.944, 3.762, 14.075], [-4.728, 2.146, 14.162], [-2.617, 3.91, 14.176], [-2.235, 1.412, 15.592], [-7.214, 1.345, 15.605], [-0.044, 4.768, 15.683], [-4.81, 4.774, 15.73], [0.042, 2.273, 17.004], [-4.654, 2.276, 16.95], [-7.21, 3.779, 16.967], [-2.443, 3.804, 16.986], [-7.101, 1.424, 18.358], [-2.355, 1.425, 18.349], [-0.048, 4.637, 18.408], [-4.766, 4.606, 18.403], [-7.133, 3.977, 19.761], [-2.386, 3.979, 19.77], [-0.02, 2.077, 19.83], [-4.731, 2.047, 19.701], [-0.038, 4.868, 21.307], [-4.76, 4.811, 21.155], [-7.125, 1.19, 21.238], [-2.345, 1.191, 21.241]]}, "structure_relaxed_in_r2scan": {"lattice_angstrom": [[0.0, 5.098, 0.0], [-9.436, 0.0, 0.0], [0.059, 2.523, 39.043]], "species": ["Au", "Au", "Au", "Au", "Au", "Au", "Au", "V", "V", "V", "Ga", "Ga", "Ga", "N", "N", "N", "N", "N", "N", "Al", "Al", "Al", "N", "N", "Ga", "N", "Ga", "Ga", "N", "N", "N", "Al", "Al", "Al", "N", "N", "N", "Ga", "Ga", "Ga", "Al", "N", "Al", "N", "Al", "N", "Ga", "N", "Ga", "N", "Ga", "N", "Al", "N", "Al", "N", "Al", "N", "Ga", "N", "Ga", "N", "Ga", "N", "Al", "N", "Al", "N", "Al", "N", "Ga", "N", "Ga", "N", "Ga", "N", "Al", "N", "Al", "N", "Al", "N", "Ga", "N", "Ga", "N", "Ga", "N", "Al", "N", "Al", "N", "Al", "N", "Ga", "N", "Ga", "N", "Ga", "N", "Al", "Al", "Al", "N", "N", "N", "N", "Ga", "N", "N", "Ga", "Ga", "Al", "N", "Al", "Al", "N", "N", "N", "N", "N", "Ga", "Ga", "Ga", "V", "V", "V", "Au", "Au", "Au", "Au", "Au", "Au", "Au", "Au", "V", "V", "V", "V", "Au", "Au", "Au", "Au", "Au", "Au", "Au", "Au", "V", "V", "V", "V"], "cartesian_positions_angstrom": [[-4.802, 4.819, -16.656], [-2.468, 1.23, -16.585], [-7.178, 1.301, -16.68], [-9.453, 4.923, -16.528], [-4.765, 2.408, -15.392], [-7.768, 3.372, -15.04], [-1.658, 3.325, -15.049], [-7.818, 0.727, -14.102], [-1.599, 0.691, -14.09], [-4.696, -0.076, -14.072], [-9.429, 2.786, -13.256], [-3.29, 2.732, -13.253], [-6.15, 2.73, -13.24], [-9.424, 0.701, -13.106], [-3.146, 0.588, -13.097], [-6.256, 0.579, -13.113], [-9.431, 3.254, -11.377], [-3.146, 3.211, -11.355], [-6.281, 3.211, -11.352], [-9.43, 5.134, -11.316], [-3.138, 5.098, -11.297], [-6.283, 5.1, -11.305], [-1.564, 0.597, -10.421], [-7.858, 0.597, -10.424], [-1.566, 2.554, -10.47], [-4.712, 0.586, -10.414], [-7.862, 2.554, -10.468], [-4.712, 2.544, -10.436], [-7.863, 3.215, -8.642], [-1.568, 3.215, -8.642], [-4.715, 3.212, -8.624], [-7.862, 5.11, -8.612], [-1.567, 5.109, -8.61], [-4.715, 5.106, -8.603], [0.004, 0.588, -7.71], [-6.29, 0.586, -7.71], [-3.14, 0.586, -7.71], [0.002, 2.551, -7.724], [-3.138, 2.548, -7.72], [-6.293, 2.548, -7.72], [-6.291, 0.009, -5.895], [-6.292, 3.212, -5.907], [-3.144, 0.009, -5.895], [-3.144, 3.212, -5.907], [-9.436, 0.009, -5.896], [-9.436, 3.212, -5.909], [-7.864, 2.55, -4.994], [-7.864, 0.584, -4.994], [-4.718, 2.55, -4.994], [-4.718, 0.584, -4.994], [-1.573, 2.55, -4.994], [-1.573, 0.584, -4.994], [-4.718, 0.012, -3.178], [-4.718, 3.217, -3.178], [-1.573, 0.012, -3.178], [-1.573, 3.217, -3.178], [-7.864, 0.012, -3.178], [-7.864, 3.217, -3.178], [-6.291, 2.55, -2.27], [-6.291, 0.584, -2.27], [-3.145, 2.55, -2.27], [-3.145, 0.584, -2.27], [-9.436, 2.55, -2.27], [-9.436, 0.584, -2.27], [-3.145, 0.012, -0.454], [-3.145, 3.217, -0.454], [-9.436, 0.012, -0.454], [-9.436, 3.217, -0.454], [-6.291, 0.012, -0.454], [-6.291, 3.217, -0.454], [-4.718, 2.55, 0.454], [-4.718, 0.584, 0.454], [-1.573, 2.55, 0.454], [-1.573, 0.584, 0.454], [-7.864, 2.55, 0.454], [-7.864, 0.584, 0.454], [-1.573, 0.012, 2.27], [-1.573, 3.217, 2.27], [-7.864, 0.012, 2.27], [-7.864, 3.217, 2.27], [-4.718, 0.012, 2.27], [-4.718, 3.217, 2.27], [-3.145, 2.55, 3.178], [-3.145, 0.584, 3.178], [-9.436, 2.55, 3.178], [-9.436, 0.584, 3.178], [-6.291, 2.55, 3.178], [-6.291, 0.584, 3.178], [-9.436, 0.012, 4.994], [-9.436, 3.217, 4.994], [-6.291, 0.012, 4.994], [-6.291, 3.217, 4.994], [-3.145, 0.012, 4.994], [-3.145, 3.217, 4.994], [-1.578, 2.551, 5.903], [-1.577, 0.589, 5.893], [-7.858, 2.55, 5.895], [-7.859, 0.59, 5.887], [-4.717, 2.551, 5.915], [-4.718, 0.584, 5.909], [-7.853, 5.11, 7.696], [-1.579, 5.109, 7.705], [-4.717, 5.1, 7.728], [-7.836, 3.218, 7.702], [-1.589, 3.215, 7.718], [-4.711, 3.205, 7.741], [0.005, 0.606, 8.56], [-9.422, 2.56, 8.58], [-6.291, 0.58, 8.63], [-3.146, 0.575, 8.638], [-6.286, 2.544, 8.658], [-3.145, 2.54, 8.668], [-9.424, 5.154, 10.366], [-9.406, 3.278, 10.348], [-6.326, 5.109, 10.444], [-3.123, 5.097, 10.454], [-6.273, 3.211, 10.478], [-3.145, 3.201, 10.51], [-1.544, 0.651, 11.249], [-7.892, 0.683, 11.278], [-4.725, 0.557, 11.322], [-1.507, 2.652, 11.364], [-7.886, 2.69, 11.432], [-4.722, 2.592, 11.566], [-4.807, 4.981, 13.056], [-1.084, 0.559, 13.102], [-8.346, 0.574, 13.144], [-0.182, 3.013, 13.481], [-6.935, 3.611, 13.795], [-4.663, 2.135, 14.223], [-2.671, 4.041, 14.26], [-2.169, 1.552, 15.586], [-7.181, 1.336, 15.533], [-0.142, 4.765, 15.661], [-4.99, 4.658, 15.672], [0.233, 2.277, 16.931], [-4.467, 2.276, 16.972], [-7.446, 3.818, 16.905], [-2.67, 3.912, 17.0], [-7.002, 1.508, 18.298], [-2.255, 1.525, 18.35], [-0.199, 4.594, 18.374], [-4.871, 4.658, 18.344], [-7.252, 4.053, 19.661], [-2.525, 4.062, 19.758], [0.095, 2.046, 19.768], [-4.649, 2.096, 19.682], [-0.289, 4.885, 21.242], [-5.004, 4.836, 21.002], [-6.903, 1.283, 21.113], [-2.107, 1.235, 21.22]]}}], "run_times": ["structure search with the learned potential PET-MAD, 9 runs (150 to 203 atoms): 462 to 973 s each on 16 vCPUs (AMD EPYC, Intel Xeon).", "r²SCAN relaxation in our DFT code, 4 runs (150 to 203 atoms): 339 to 1,130 s each on 16 vCPUs (AMD EPYC).", "r²SCAN single point in our DFT code, 2 runs (151 to 152 atoms): 362 to 530 s each on 16 vCPUs (Intel Xeon)."]}